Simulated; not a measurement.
{"formula": "YbTl", "space_group": "Pm-3m", "property": "surface energy and work function", "of": {"face": "(1 1 0)", "termination": "YbTl, with YbTl at 2.69 Å beneath it as cut"}, "method": {"name": "r²SCAN on a slab", "program": "dft", "known_error": "In our r²SCAN tests, work functions were 0.2 eV too low on average and up to 0.7 (37 faces of 16 crystals), and five elements' mean surface energies within 21% of measurement; compounds' are untested."}, "notes": ["The surface stress is rough: in our test on one face of a metal, it went from 0.8 to 1.9 N/m with the mesh and the thickness.", "The cut breaks 19.6 Yb–Tl (3.29 Å), 9.8 Tl–Tl (3.80 Å) and 9.8 Yb–Yb (3.80 Å) bonds per nm², for the two new faces together.", "The slab is bare and stoichiometric. A learned potential (PET-OMat) chose its cut and starting positions, from which r²SCAN relaxed it. A reconstruction may have been missed, and no other thickness was tried.", "The values leave out spin–orbit coupling.", "The remaining notes are on the crystal's structure and ground state.", "r²SCAN binds trivalent Yb too weakly, by about 0.6 eV for each Yb atom beyond its usual error, and divalent YbCl₂ by 0.4, in our tests against measurement. It also puts Yb's filled 4f levels too high, which narrows the gap of a compound of divalent Yb or closes it."], "caution": "The crystal's structure or ground state is in some doubt; see the notes after the results.", "values": {"surface_energy_J_per_m2": 0.76, "work_function_eV": 3.56, "tensile_surface_stress_averaged_over_directions_N_per_m": 0.8, "outer_atoms_move_out_from_slab_middle_A": {"Yb": 0.01, "Tl": 0.05}}, "structure": {"cell": {"a": 3.8}, "sites": [["Yb", "1a", 0, 0, 0], ["Tl", "1b", 0.5, 0.5, 0.5]], "relaxed_in": "r²SCAN", "starting_structure": "a measured one from the Crystallography Open Database", "slab": {"atoms": 12, "thickness_A": 16.1, "surface_cell": {"a": 3.8, "b": 5.37, "gamma": 90.0}}}, "ground_state": {"method": "r²SCAN", "program": "dft", "energy_above_hull_meV_per_atom": 0, "magnetic_order": "none"}, "notes_on_the_results": {"notes": ["The remaining notes are on the crystal's structure and ground state.", "Spin–orbit coupling takes the ground state's density of states at the Fermi level from 0.71 to 1.44 per eV per atom. So large a change may come from a sharp peak, and is then unreliable."]}, "run_times": {"this_property": ["The learned potential PET-OMat, first guess at the structure, which DFT may not use (2 atoms): 8 s on 4 vCPUs (AMD EPYC).", "The learned potential PET-OMat, screening and relaxations of candidate slabs, 3 runs (at most 112 atoms): from 20 s (1 face) to 62 s (8 faces) on 16 vCPUs (AMD EPYC), summing to 1.8 min.", "r²SCAN relaxation in a fixed cell, 4 runs (cell with vacuum): from 10 s (12 atoms, 70 k-points, 4 steps) to 35 s (28 atoms, 28 k-points, 5 steps) on 16 vCPUs, summing to 76 s.", "r²SCAN relaxation in a fixed cell (8 atoms, 100 k-points, cell with vacuum, 4 steps): 47 s on 4 vCPUs (Intel Xeon).", "r²SCAN single point, 4 runs (cell with vacuum): from 13 s (12 atoms, 165 k-points) to 37 s (28 atoms, 66 k-points) on 16 vCPUs (AMD EPYC), summing to 99 s.", "r²SCAN single point, 6 runs: from 17 s (2 atoms, 4,050 k-points) to 1.9 min (4 atoms, 1,980 k-points) on 4 vCPUs (Intel Xeon), summing to 5.3 min.", "Together these used 1.7 vCPU-hours.", "These runs were for 5 cuts of its faces together."]}}